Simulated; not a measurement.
{"formula": "Na3Sc2NpS6", "space_group": "C2/m", "property": "refractive index and optical absorption", "method": {"name": "r²SCAN by independent particles, moved to HSE06's gap, without excitons, local fields, phonons or spin–orbit coupling", "program": "dft", "known_error": "In our test on PbTe, whose gap spin–orbit coupling nearly closes, this method falsely made it a solar cell of 28% efficiency."}, "notes": ["Spin–orbit coupling, which is left out, splits a partly filled f shell, and may change the gap and this spectrum markedly.", "The onsets share the error of HSE06's gap. We have no test on such magnets, and in our tests on four magnetic dioxides of actinides HSE06 missed the measured gap by 0.3 eV on average.", "The remaining notes are on the crystal's structure and ground state.", "A partly filled 5f shell has several states in r²SCAN, and a calculation can end in one that is up to 0.1 eV per atom above the lowest, with another gap and another ranking of the magnetic orders.", "The ground state's moments on neptunium are the spins alone, without the orbital moments that spin–orbit coupling brings. The real moments on neptunium, and their order, may be quite different, or they may vanish.", "r²SCAN puts the filled 5f levels of neptunium too high and the empty ones too low, so the real gap may be much wider than r²SCAN's.", "The ground state's two gaps alone don't show whether spin–orbit coupling has inverted the bands.", "With spin–orbit coupling a gap in r²SCAN is usually too narrow, unless the bands are inverted, so it needn't be nearer the real one than the gap without.", "r²SCAN can choose the wrong magnetic order, or give one to a crystal that really has none."], "caution": "Some of these results are doubtful; see the notes after them.", "structure": {"cell": {"a": 6.711, "b": 11.642, "c": 6.965, "beta": 108.87}, "sites": [["Na", "2a", 0, 0, 0], ["Na", "4g", 0, 0.3352, 0], ["Sc", "4h", 0, 0.1677, 0.5], ["Np", "2d", 0, 0.5, 0.5], ["S", "4i", 0.2227, 0, 0.7227], ["S", "8j", 0.2496, 0.3239, 0.7215]], "relaxed_in": "r²SCAN", "starting_structure": "a calculated one from the Alexandria database"}, "values": {"refractive_index_at_long_wavelengths": 2.38, "electronic_permittivity": 5.66, "refractive_index_at_589_nm": 2.89, "refractive_index_at_589_nm_by_polarisation": {"nearly perpendicular to the ab plane": 2.32, "at 3° from a": 2.93, "along b": 3.33}, "birefringence_at_long_wavelengths": 0.33, "birefringence_at_589_nm": 1.011, "abbe_number": null, "onset_of_direct_absorption_at_1_per_μm_eV": 1.94, "onset_above_band_gap_eV": 0.14, "onset_of_direct_absorption_at_10_per_μm_eV": 2.19, "direct_absorption_at_589_nm_per_μm": 6.0, "efficiency_of_an_ideal_solar_cell_0.5_μm_thick_by_direct_absorption_percent": 22.0}, "ground_state": {"method": "r²SCAN", "program": "dft", "energy_above_hull_meV_per_atom": 15, "magnetic_order": "antiferromagnetic"}, "notes_on_the_results": {"notes": ["Spin–orbit coupling takes much of r²SCAN's gap, so this spectrum, which lacks it, may be far from the real one.", "Every transition is moved up by 1.01 eV, which makes the least direct gap 1.81 eV, as in HSE06. That is also its band gap, to within 0.02 eV.", "The transition across r²SCAN's least direct gap is forbidden or nearly so: its Kane energy 2|p|²/m is under 0.01 eV. The first transition at that point whose mean Kane energy is 1 eV or more lies 2.37 eV higher.", "Some polarisation reaches 1 per μm at 1.91 eV, and at 2.18 eV all of them do, a spread of 0.27 eV. The first polarisation lies along b and the last at 5° from c, 90° apart.", "Up to 9 eV, the mean ε₂, smoothed by 0.1 eV, has peaks of 3.5 at 2.3 eV, 8.8 at 4.6 eV and 6.9 at 6.6 eV.", "Light of 589 nm lies above the direct gap, so the index there is the real part of a complex one, which we haven't tested and which can change fast with the wavelength. The mean index doesn't rise from 656 nm to 486, where it is 2.73 and 2.37, so it has no Abbe number.", "Sunlight (AM1.5G) offers 19.7 mA/cm² above the band gap of 1.80 eV, of which a film 500 nm thick on a mirror, with no reflection at its front, absorbs 16.0. With only the radiative loss of a perfect absorber with that gap, a film's efficiency would be 22.0%. That is as uncertain as the absorption near the edge.", "The shift exceeds the gap that it corrects, so the strength of the absorption near the edge is uncertain. Where that absorption is strong, the index is uncertain too, even at long wavelengths. In a magnet one shift for all transitions is crude, and those within an ion's own shell, which colour many such crystals, are missing. With Np, spin–orbit coupling could lower the edge by anything from almost nothing to about 1.2 eV, and no value from this spectrum is corrected for that. If p, d or f levels of Np form a band edge, spin–orbit coupling mixes them, which can brighten a weak or forbidden transition, though not one that parity forbids, and can shrink the spread between polarisations. r²SCAN misplaces the f levels of Np, so the transitions from or to them are unreliable."]}, "run_times": {"this_property": ["HSE06 single point with band energies (24 atoms, 20 k-points, bands at 6 k-points, spin-polarised): 17 min on 16 vCPUs (Intel Xeon).", "HSE06 single point with band energies (24 atoms, 20 k-points, bands at 6 k-points, spin-polarised): 8.6 min on 32 vCPUs (Intel Xeon).", "PBEsol+U single point, 2 runs (24 atoms, 6 k-points, spin-polarised): 16 to 88 s each on 4 vCPUs (Intel Xeon).", "PBEsol+U single point (24 atoms, 6 k-points, spin-polarised): 51 s on 16 vCPUs (Intel Xeon).", "PBEsol+U search for the lowest filling of the orbitals (24 atoms, 6 k-points, spin-polarised, light settings): 2.1 min on 4 vCPUs (Intel Xeon).", "r²SCAN single point with independent-particle optics, 2 runs (24 atoms, 90 k-points, spin-polarised): 21 min (1 k-point for the optics, 79 empty bands) and 70 min (141 empty bands, k·p interpolation between the k-points) on 16 vCPUs (Intel Xeon).", "Together these used 34 vCPU-hours."]}}